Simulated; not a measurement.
{"formula": "ScAuAl2", "space_group": "Cmcm", "property": "electric field gradients and quadrupole couplings", "method": {"name": "r²SCAN", "program": "dft", "known_error": "These runs use's own PAW data, which differ from the ground state's."}, "notes": ["The gradients are for atoms at rest. Vzz is the tensor's principal value of largest size. A coupling is the size of eQVzz/h, for the isotope's tabulated quadrupole moment Q (Stone, IAEA, INDC(NDS)-0833, 2021).", "Spin–orbit coupling is left out, which can move the gradients at and beside Au. In our tests it moved some heavy elements' by next to nothing, and Bi's in Bi₂Se₃ by over half."], "caution": "Some of these results are doubtful; see the notes after them.", "structure": {"cell": {"a": 4.255, "b": 9.955, "c": 6.726}, "sites": [["Sc", "4c", 0, 0.0742, 0.25], ["Au", "4c", 0, 0.7904, 0.25], ["Al", "8f", 0, 0.3709, 0.0502]], "relaxed_in": "r²SCAN", "starting_structure": "a calculated one from the Alexandria database"}, "values": {"sites": {"Sc": {"Vzz_1e21_V_per_m2": 2.07, "asymmetry": 0.83, "isotope": "45Sc", "quadrupole_coupling_size_MHz": 11.0, "highest_NQR_line_MHz": 2.18}, "Au": {"Vzz_1e21_V_per_m2": 13.6, "asymmetry": 0.22, "Vzz_axis": "along c", "isotope": "197Au", "quadrupole_coupling_size_MHz": 180, "highest_NQR_line_MHz": 90.9}, "Al": {"Vzz_1e21_V_per_m2": 0.78, "asymmetry": 0.23, "isotope": "27Al", "quadrupole_coupling_size_MHz": 2.77, "highest_NQR_line_MHz": 0.821}}}, "ground_state": {"method": "r²SCAN", "program": "dft", "energy_above_hull_meV_per_atom": 5, "magnetic_order": "none"}, "notes_on_the_results": {"notes": ["By Löwdin's projections in the DFT code, Au's d orbitals hold 9.51 electrons, and dxy + dx²−y² − (dxz + dyz)/2 − dz² is +0.01, with z along the axis of Vzz. These counts move charge from anions to cations, so they compare only between sites with like neighbours, and to about 0.03 electron. A positive imbalance makes Vzz more positive, but uneven p orbitals, which aren't counted, often outweigh it.", "The gradient at Au is less sure than the known error says. Those of linear gold(I) were 11 to 38% too small, and those of square-planar gold(III) up to 1.9 mm/s off, most of all where the measured one is near zero.", "At Sc and Al, a coarser mesh of k-points may change the gradient by up to a quarter, or by 0.04 × 10²¹ V/m² where it is small.", "Where the asymmetry is near 1, Vzz's sign and axis say little."]}, "run_times": {"this_property": ["r²SCAN single point with electric field gradients (8 atoms, 2,880 k-points): 2.0 min on 4 vCPUs (Intel Xeon).", "r²SCAN single point with electric field gradients on a coarser k-mesh as a check (8 atoms, 1,350 k-points): 60 s on 4 vCPUs (Intel Xeon).", "r²SCAN single point (8 atoms, 600 k-points): 22 s on 4 vCPUs (AMD EPYC).", "Together these used 13 vCPU-minutes."]}}